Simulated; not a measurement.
{"formula": "C2H12CuN8O8", "space_group": "C2/c", "property": "Bader charges", "method": {"name": "r²SCAN+rVV10, with Bader's analysis of the density", "program": "our DFT code", "known_error": "In our tests on over 100 crystals, our DFT code's and VASP's mean charges of an element differed by 0.01 e in the median, and by about 0.3 e at most, in perchlorates, where our DFT code's match a calculation with all the electrons."}, "notes": ["Sites are numbered by element in the order of the structure's list, and are given only where an element's atoms differ by 0.05 e or more.", "A Bader charge is not an oxidation state: in a salt it's usually smaller, and in an alloy it also counts how the atoms share the space.", "Our own script averages the atoms' charges, and gives any maximum of the density on a bond between two like atoms of a non-metal or metalloid to those atoms.", "The remaining notes are on the crystal's structure and ground state.", "Without a U, the gap in r²SCAN+rVV10 of a compound with moments on an open d shell can be several times too narrow.", "r²SCAN+rVV10 can choose the wrong magnetic order, or give one to a crystal that really has none."], "caution": "The crystal's structure or ground state is in some doubt; see the notes after the results.", "structure": {"cell": {"a": 12.684, "b": 9.986, "c": 8.985, "beta": 108.51}, "sites": [["Cu", "4e", 0, 0.174, 0.25], ["C", "8f", 0.0556, 0.3117, 0.746], ["O", "8f", 0.0008, 0.1692, 0.542], ["O", "8f", 0.1065, 0.4534, 0.9504], ["O", "8f", 0.1667, 0.2538, 0.5962], ["O", "8f", 0.2388, 0.3678, 0.8748], ["N", "8f", 0.0778, 0.2429, 0.6256], ["N", "8f", 0.1097, 0.3159, 0.245], ["N", "8f", 0.1209, 0.0345, 0.3061], ["N", "8f", 0.1386, 0.3798, 0.8596], ["H", "8f", 0.0755, 0.3871, 0.1629], ["H", "8f", 0.1004, 0.0454, 0.8619], ["H", "8f", 0.14, 0.3608, 0.3517], ["H", "8f", 0.1372, 0.0018, 0.2085], ["H", "8f", 0.1752, 0.2754, 0.2184], ["H", "8f", 0.1937, 0.0723, 0.3784]], "relaxed_in": "r²SCAN+rVV10", "starting_structure": "a measured one from the Crystallography Open Database"}, "values": {"mean_charges_e": {"Cu": 1.11, "C": 0.88, "O": -0.55, "N": -0.46, "H": 0.44}, "charges_of_unlike_sites_e": {"N1": 0.2, "N2": -1.14, "N3": -1.13, "N4": 0.23}, "mean_basin_volumes_Å3": {"Cu": 10.4, "C": 6.8, "O": 15.0, "N": 10.6, "H": 3.3}}, "ground_state": {"method": "r²SCAN+rVV10", "program": "our DFT code", "energy_above_hull_meV_per_atom": 464, "magnetic_order": "ferromagnetic", "kind_of_order_is_decided_in_this_method": false}, "notes_on_the_results": {"notes": ["The remaining notes are on the crystal's structure and ground state.", "Its volume ends 7% smaller than in the measured structure from which it began. The calculation leaves out thermal and zero-point expansion.", "The magnetic order is undecided, since the lowest states are too close to rank with confidence.", "The gap depends on the order: in r²SCAN+rVV10 and on the same k-points, another state, with opposed spins and no net moment, has a gap that is 0.06 eV wider."]}, "run_times": {"this_property": ["Our DFT code, r²SCAN+rVV10 single point with Bader charges (62 atoms, 96 k-points, spin-polarised): 2.0 min on 16 vCPUs (AMD EPYC)."]}}